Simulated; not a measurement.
{"formula": "Ta6Ru5Pt", "space_group": "Immm", "property": "Mössbauer parameters", "of": {"nucleus": "99Ru"}, "method": {"name": "r²SCAN", "program": "dft", "known_error": "In our tests its isomer shifts missed 11 measured ones by 0.06 mm/s on average, of a range of 1.9."}, "notes": ["The parameters are for atoms at rest. Velocities are for the γ ray of 89.4 keV. The coupling is eQVzz, for the excited level's tabulated quadrupole moment Q of +231 mb (Stone, IAEA, INDC(NDS)-0833, 2021). A site's number counts its element's sites in the structure's order.", "The isomer shift is against Ru metal, from the density at the nucleus by a straight line that is fitted to the measured shifts of 11 sites. Four of those are complex ions, which we calculated in salts of our own choice. We haven't compared this nucleus's calculated couplings with measured ones.", "Spin–orbit coupling is left out, which can move the gradients at and beside Ta and Pt. In our tests it moved some heavy elements' by next to nothing, and Bi's in Bi₂Se₃ by over half."], "structure": {"cell": {"a": 4.213, "b": 7.105, "c": 12.698}, "sites": [["Ta", "4g", 0, 0.2365, 0], ["Ta", "8l", 0, 0.2559, 0.3321], ["Ru", "2b", 0, 0.5, 0.5], ["Ru", "4i", 0, 0, 0.1731], ["Ru", "4j", 0.5, 0, 0.3427], ["Pt", "2c", 0.5, 0.5, 0]], "relaxed_in": "r²SCAN", "starting_structure": "a calculated one from the Alexandria database"}, "values": {"sites": {"Ru1": {"isomer_shift_mm_per_s": 0.1, "quadrupole_coupling_mm_per_s": -0.18, "Vzz_1e21_V_per_m2": -2.36, "asymmetry": 0.04, "Vzz_axis": "along b"}, "Ru2": {"isomer_shift_mm_per_s": 0.04, "quadrupole_coupling_mm_per_s": 0.12, "Vzz_1e21_V_per_m2": 1.52, "asymmetry": 0.12, "Vzz_axis": "along b"}, "Ru3": {"isomer_shift_mm_per_s": -0.04, "quadrupole_coupling_mm_per_s": 0.2, "Vzz_1e21_V_per_m2": 2.63, "asymmetry": 0.22, "Vzz_axis": "along b"}}, "mean_isomer_shift_mm_per_s": 0.02}, "ground_state": {"method": "r²SCAN", "program": "dft", "energy_above_hull_meV_per_atom": 92, "magnetic_order": "none"}, "notes_on_the_results": {"notes": ["By Löwdin's projections, Ru1's d orbitals hold 7.32 electrons, and dxy + dx²−y² − (dxz + dyz)/2 − dz² is −0.04, with z along the axis of Vzz; Ru2's d orbitals hold 7.33 electrons, and dxy + dx²−y² − (dxz + dyz)/2 − dz² is −0.05, with z along the axis of Vzz; Ru3's d orbitals hold 7.35 electrons, and dxy + dx²−y² − (dxz + dyz)/2 − dz² is −0.04, with z along the axis of Vzz. These counts move charge from anions to cations, so they compare only between sites with like neighbours, and to about 0.03 electron. A positive imbalance makes Vzz more positive, but uneven p orbitals, which aren't counted, often outweigh it."]}, "run_times": {"this_property": ["r²SCAN single point with electric field gradients, 2 runs (12 atoms): 8 s (480 k-points) and 15 s (1,080 k-points) on 16 vCPUs (AMD EPYC).", "r²SCAN single point (12 atoms, 480 k-points): 23 s on 16 vCPUs (Intel Xeon).", "Together these used 12 vCPU-minutes."]}}